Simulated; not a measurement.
{"formula": "CdZn4Se5", "space_group": "R3m", "property": "electric field gradients and quadrupole couplings", "method": {"name": "r²SCAN", "program": "dft", "known_error": "In our tests on 74 crystals, 83 quadrupole couplings of various elements lay typically 10% from the measured ones, and within 25% four times in five, though small ones can be far off."}, "notes": ["The gradients are for atoms at rest. Vzz is the tensor's principal value of largest size. A coupling is the size of eQVzz/h, for the isotope's tabulated quadrupole moment Q (Stone, IAEA, INDC(NDS)-0833, 2021). A site's number counts its element's sites in the structure's order.", "The remaining notes are on the crystal's structure and ground state.", "The gap in r²SCAN is typically 20 to 30% too narrow, by our tests."], "caution": "The crystal's structure or ground state is in some doubt; see the notes after the results.", "structure": {"cell": {"a": 4.061, "c": 50.14}, "sites": [["Cd", "3a", 0, 0, 0], ["Zn", "3a", 0, 0, 0.1979], ["Zn", "3a", 0, 0, 0.4018], ["Zn", "3a", 0, 0, 0.5958], ["Zn", "3a", 0, 0, 0.7998], ["Se", "3a", 0, 0, 0.0526], ["Se", "3a", 0, 0, 0.2468], ["Se", "3a", 0, 0, 0.4507], ["Se", "3a", 0, 0, 0.6445], ["Se", "3a", 0, 0, 0.8487]], "relaxed_in": "r²SCAN", "starting_structure": "a calculated one from the Alexandria database"}, "values": {"sites": {"Cd": {"Vzz_1e21_V_per_m2": -0.64, "asymmetry": 0.0}, "Zn1": {"Vzz_1e21_V_per_m2": -0.47, "asymmetry": 0.0, "Vzz_axis": "along c (towards a neighbouring Se)", "isotope": "67Zn", "quadrupole_coupling_size_MHz": 1.39, "highest_NQR_line_MHz": 0.416}, "Zn2": {"Vzz_1e21_V_per_m2": -0.53, "asymmetry": 0.0, "Vzz_axis": "along c (towards a neighbouring Se)", "isotope": "67Zn", "quadrupole_coupling_size_MHz": 1.57, "highest_NQR_line_MHz": 0.472}, "Zn3": {"Vzz_1e21_V_per_m2": 0.083, "asymmetry": 0.0, "Vzz_axis": "along c (towards a neighbouring Se)", "isotope": "67Zn", "quadrupole_coupling_size_MHz": 0.245, "highest_NQR_line_MHz": 0.073}, "Zn4": {"Vzz_1e21_V_per_m2": -0.43, "asymmetry": 0.0, "Vzz_axis": "along c (towards a neighbouring Se)", "isotope": "67Zn", "quadrupole_coupling_size_MHz": 1.28, "highest_NQR_line_MHz": 0.383}, "Se1": {"Vzz_1e21_V_per_m2": -0.144, "asymmetry": 0.0}, "Se2": {"Vzz_1e21_V_per_m2": -1.29, "asymmetry": 0.0}, "Se3": {"Vzz_1e21_V_per_m2": -1.17, "asymmetry": 0.0}, "Se4": {"Vzz_1e21_V_per_m2": 8.1, "asymmetry": 0.0}, "Se5": {"Vzz_1e21_V_per_m2": -1.15, "asymmetry": 0.0}}}, "ground_state": {"method": "r²SCAN", "program": "dft", "energy_above_hull_meV_per_atom": 17, "magnetic_order": "none"}, "notes_on_the_results": {"notes": ["The remaining notes are on the crystal's structure and ground state.", "Another structure of this formula, one from the Materials Project in space group I-4m2, lies 8 meV per atom below the crystal."]}, "run_times": {"this_property": ["r²SCAN single point with electric field gradients (10 atoms, 196 k-points): 23 s on 4 vCPUs (AMD EPYC)."]}}